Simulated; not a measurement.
{"formula": "RbLiPbF6", "space_group": "P-31c", "property": "refractive index and optical absorption", "method": {"name": "r²SCAN by independent particles, moved to HSE06's gap, without excitons, local fields, phonons or spin–orbit coupling", "program": "dft", "known_error": "In our tests on 54 crystals with direct gaps over 1.2 eV, it missed the refractive index measured below the gap by 3% on average, while Abbe numbers were about a quarter too high, and absorption near the edge was often only half the measured."}, "notes": ["If p, d or f levels of Pb form a band edge, spin–orbit coupling mixes them, which can brighten a weak or forbidden transition, though not one that parity forbids, and can shrink the spread between polarisations.", "The onsets rest on HSE06's gap, which is too narrow in such halides, and leave out excitons, which lower a real edge and so take back part of that error. In our tests on five, that gap lay from 1.5 eV under the measured edge of absorption to 0.3 above it.", "The remaining notes are on the crystal's structure and ground state.", "The gap of a halide in r²SCAN is typically 25 to 35% too narrow, by our tests."], "structure": {"cell": {"a": 5.459, "c": 12.276}, "sites": [["Rb", "2b", 0, 0, 0], ["Li", "2c", "1/3", "2/3", 0.25], ["Pb", "2d", "2/3", "1/3", 0.25], ["F", "12i", 0.0042, 0.3803, 0.1562]], "relaxed_in": "r²SCAN", "starting_structure": "a calculated one from the Alexandria database"}, "values": {"refractive_index_at_long_wavelengths": 1.45, "electronic_permittivity": 2.11, "refractive_index_at_589_nm": 1.47, "refractive_index_at_589_nm_by_polarisation": {"across c": 1.47, "along c": 1.45}, "birefringence_at_long_wavelengths": 0.016, "birefringence_at_589_nm": 0.017, "abbe_number": 48, "onset_of_direct_absorption_at_1_per_μm_eV": 5.82, "onset_above_band_gap_eV": 0.12, "onset_of_direct_absorption_at_10_per_μm_eV": 6.15, "direct_absorption_at_589_nm_per_μm": 0, "efficiency_of_an_ideal_solar_cell_0.5_μm_thick_by_direct_absorption_percent": 0.0}, "ground_state": {"method": "r²SCAN", "program": "dft", "energy_above_hull_meV_per_atom": 26, "magnetic_order": "none"}, "notes_on_the_results": {"notes": ["Every transition is moved up by 1.26 eV, which makes the least direct gap 5.71 eV, as in HSE06. That is also its band gap, to within 0.02 eV.", "The transition across r²SCAN's least direct gap, at Γ, is weak: its Kane energy 2|p|²/m is 0.19 eV, as a mean over polarisations (0.29 across c and 0.00 along c). That is summed over the 4 transitions within about 0.03 eV of the lowest. The first transition at that point whose mean Kane energy is 1 eV or more lies 0.35 eV higher.", "Some polarisation reaches 1 per μm at 5.78 eV, and at 5.98 eV all of them do, a spread of 0.20 eV. By axis, it is first reached at 5.78 eV across c and 5.98 eV along c.", "Up to 13 eV, the mean ε₂, smoothed by 0.1 eV, has peaks of 1.8 at 6.5 eV, 4.5 at 8.4 eV, 0.96 at 11.3 eV and 1.5 at 12.2 eV."]}, "run_times": {"this_property": ["HSE06 single point with band energies (18 atoms, 32 k-points, bands at 1 k-point): 18 s on 16 vCPUs (AMD EPYC).", "r²SCAN single point with independent-particle optics (18 atoms, 75 k-points, 132 bands, k·p interpolation between the k-points): 25 s on 4 vCPUs (AMD EPYC).", "r²SCAN single point with independent-particle optics (18 atoms, 75 k-points, 1 k-point for the optics, 35 empty bands): 9 s on 4 vCPUs (AMD EPYC).", "Together these used 7.1 vCPU-minutes."]}}